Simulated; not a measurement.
{"formula": "NaInGe2O6", "space_group": "C2/c", "property": "Bader charges", "method": {"name": "r²SCAN, with Bader's analysis of the density", "program": "our DFT code", "known_error": "In our tests on over 100 crystals, our DFT code's and VASP's mean charges of an element differed by 0.01 e in the median, and by about 0.3 e at most, in perchlorates, where our DFT code's match a calculation with all the electrons."}, "notes": ["A Bader charge is not an oxidation state: in a salt it's usually smaller, and in an alloy it also counts how the atoms share the space.", "Our own script averages the atoms' charges, and gives any maximum of the density on a bond between two like atoms of a non-metal or metalloid to those atoms.", "The remaining notes are on the crystal's structure and ground state.", "A crystal with this formula and space group has been made, but this one began from another, predicted structure, and needn't have the same arrangement of atoms.", "The gap in r²SCAN is typically 20 to 30% too narrow, by our tests."], "structure": {"cell": {"a": 9.997, "b": 9.7, "c": 5.207, "beta": 99.55}, "sites": [["Na", "4e", 0, 0.085, 0.25], ["In", "4e", 0, 0.7274, 0.25], ["Ge", "8f", 0.2004, 0.408, 0.2821], ["O", "8f", 0.1142, 0.274, 0.1178], ["O", "8f", 0.1262, 0.1061, 0.6538], ["O", "8f", 0.1444, 0.4373, 0.5938]], "relaxed_in": "r²SCAN", "starting_structure": "a calculated one from the Alexandria database"}, "values": {"mean_charges_e": {"Na": 0.88, "In": 2.03, "Ge": 2.45, "O": -1.3}, "mean_basin_volumes_Å3": {"Na": 7.5, "In": 12.0, "Ge": 8.1, "O": 14.8}}, "ground_state": {"method": "r²SCAN", "program": "our DFT code", "energy_above_hull_meV_per_atom": 66, "magnetic_order": "none"}, "notes_on_the_results": {"notes": ["The remaining notes are on the crystal's structure and ground state.", "The crystal lies 66 meV per atom above another structure of this formula, a measured one (COD 2019641) in space group C2/c too but with its atoms arranged differently."]}, "run_times": {"this_property": ["Our DFT code, r²SCAN single point with Bader charges (20 atoms, 144 k-points): 16 s on 16 vCPUs (Intel Xeon)."]}}